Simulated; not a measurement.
{"title": "The residual resistivity of CoSi (B20) with H between the sites, 3.1 for each 100 of all its sites: a null result", "composition, at.%": {"Co": 48.5, "Si": 48.5, "H": 3.0}, "the perfect crystal": "CoSi (B20), P2_13 (198)", "series": ["The residual resistivity of CoSi (B20) with H between the sites", "The residual resistivity of CoSi (B20) with defects, about 3 for each 100 of all the crystal's sites", "The residual resistivity of conductors with H between the sites, about 3 for each 100 of all the crystal's sites"], "method": "The Kubo–Greenwood formula, summed by our own script on the levels and velocities of plane-wave PAW DFT in VASP 6.6.1, in r²SCAN, PBEsol and LDA, all on structures that PBEsol relaxed at 400 eV on 2×2×2 k-points. Each method has one self-consistent run on each cell, on 8 other inequivalent k-points, at 400 eV, with a Gaussian smearing of 0.1 eV and the PBE PAW datasets H, Si and Co. These cells have no spin, since PBEsol, begun with parallel moments, had kept none over 0.15 μB by the end of its relaxation, though its iterations can lose weak ones. A periodic cell conducts perfectly by itself, so each one's conductivity, as a mean over directions, was summed with an added scattering rate η of 0.1 to 0.5 eV (a Lorentzian's half width), and fitted to 1/(ρ + aη) + cη. The result is the cells' mean ρ, and the extrapolation is our own. The atoms are at rest, so it leaves out phonons, as well as grain boundaries, surfaces, spin–orbit coupling and localisation beyond the cell.", "structures found by": "Three supercells of different shapes each had 96 Co and 96 Si sites. In each, 6 H atoms were put at random, but at least 2.1 Å apart, on images of one place. That place is the lowest that the learned potential PET-MAD found for a lone one, by relaxing it from 8 holes and points between neighbours. Each cell was shaken and relaxed on PET-MAD, and PBEsol then relaxed its atoms and its cell. The disorder is frozen in, and wasn't annealed. We didn't calculate whether the crystal would hold so much, or would hold it in this form, so a real film may instead have other defects, clusters or a second phase.", "our tests": "We compared about 680 of our results with about 3 defects for each 100 sites, in PBEsol, with the dilute limit by another method and program, which they needn't match exactly. In hosts with ample carriers, about 530 defects with no spin gave a median of 0.99 times that limit, with four fifths between 0.78 and 1.22 times, and all between 0.3 and 2.5. Another 70 weak scatterers, whose limit is under 5 µΩ·cm, gave 0.8 to 2.3 times, and 34 that were run with spin 0.2 to 1.9. In semimetals and other hosts with few carriers, 46 gave 0.1 to 3.3 times. That leaves out the cases that we call unresolved and ten whose guests lay in another place, and no larger amount was compared. The functionals share these errors, so their spread is no bound on them.", "lab check": "This method narrowly passed its lab check on crystals. r²SCAN (or PBEsol, for three with moments) was off by a factor of 1.32 on average, where our limit for passing is 1.35, against the measured residual resistivities of 21 crystals with 2 to 26% of vacancies or solutes. It gave 0.6 to 1.3 times the measured value, but 3.5 times for one nitride whose perfect crystal is unstable. It put in the right order all ten pairs that differ only in amount, and whose measured values differ by over 20%. None had interstitials or exchanged atoms, and none was of NiAl, TiN, Ru, Mo, Rh or Ir.", "results": {"r²SCAN": {"the residual resistivity, in µΩ·cm": null, "what the fit gave, which isn't to be taken as the resistivity, µΩ·cm": 41.0, "the same for the perfect crystal, which should give zero, µΩ·cm": 372.5, "states at the Fermi level, per eV and atom": 0.15, "the perfect crystal's states there": 0.15}, "PBEsol": {"the residual resistivity, in µΩ·cm": null, "what the fit gave, which isn't to be taken as the resistivity, µΩ·cm": 45.7, "the same for the perfect crystal, which should give zero, µΩ·cm": 312.2, "states at the Fermi level, per eV and atom": 0.16, "the perfect crystal's states there": 0.16}, "LDA": {"the residual resistivity, in µΩ·cm": null, "what the fit gave, which isn't to be taken as the resistivity, µΩ·cm": 44.9, "the same for the perfect crystal, which should give zero, µΩ·cm": 290.7, "states at the Fermi level, per eV and atom": 0.16, "the perfect crystal's states there": 0.17}}, "each element's rough share of the states at the Fermi level within the atoms' spheres, in r²SCAN, %": {"Co": 94, "Si": 6, "H": 0}, "the relaxed cells, in PBEsol": {"density, g/cm³": 6.8, "the perfect crystal's density, g/cm³": 6.85, "swelling over the perfect crystal with as many sites, % by volume (unsure by 0.5 points or more)": 0.8, "a guest's mean number of host atoms within 1.25 times its distance from the second nearest": {"Co": 3.0, "Si": 1.2}, "the largest principal strain of any cell against the perfect crystal, at equal volumes, % (unsure by up to 2 points)": 0.0, "rms move of the atoms from their sites, Å": 0.03, "shortest and typical distance from an atom of the first element to the nearest of the second, Å": {"H–H": [2.86, 3.66], "H–Co": [1.64, 1.65], "H–Si": [2.04, 2.07], "Co–Co": [2.68, 2.7], "Co–Si": [2.27, 2.3], "Si–Si": [2.6, 2.69]}}, "the first cell": {"vectors, Å": [[0.001, -8.794, -8.796], [0.0, -8.796, 8.797], [-13.193, 0.001, 0.001]], "atoms, Å": [["H", -8.99, -6.8, 0.2], ["H", -2.41, -4.21, -0.19], ["H", -10.79, -2.0, -1.99], ["H", -8.99, -11.19, -4.2], ["H", -0.2, -11.2, 0.19], ["H", -0.21, -11.2, 4.6], ["Si", -5.09, -9.48, 3.71], ["Si", -5.91, -12.51, 1.51], ["Si", -8.1, -11.68, 2.89], ["Si", -7.28, -10.32, 0.69], ["Si", -5.09, -5.09, -0.69], ["Si", -5.89, -8.11, -2.89], ["Si", -8.06, -7.31, -1.58], ["Si", -7.27, -5.9, -3.72], ["Si", -5.08, -5.08, 3.72], ["Si", -5.91, -8.11, 1.52], ["Si", -8.1, -7.28, 2.9], ["Si", -7.22, -5.87, 0.7], ["Si", -5.08, -13.88, -0.68], ["Si", -5.91, -8.1, 5.92], ["Si", -8.1, -16.07, -1.51], ["Si", -7.28, -5.92, 5.09], ["Si", -5.09, -9.48, 8.11], ["Si", -5.91, -3.71, -2.89], ["Si", -8.08, -2.88, -1.52], ["Si", -7.28, -10.3, 5.08], ["Si", -5.07, -9.48, -5.09], ["Si", -5.9, -3.71, 1.52], ["Si", -8.06, -2.9, 2.82], ["Si", -7.27, -1.5, 0.68], ["Si", -5.09, -9.49, -0.68], ["Si", -5.9, -12.5, -2.88], ["Si", -8.1, -11.68, -1.5], ["Si", -7.21, -10.27, -3.7], ["Si", -5.09, -5.09, -5.08], ["Si", -5.9, -8.1, -7.28], ["Si", -8.09, -7.27, -5.92], ["Si", -7.28, -14.7, 0.69], ["Si", -0.72, -9.41, 3.67], ["Si", -1.54, -12.54, 1.53], ["Si", -3.73, -11.68, 2.89], ["Si", -2.91, -10.31, 0.69], ["Si", -0.63, -5.14, -0.69], ["Si", -1.52, -8.1, -2.9], ["Si", -3.72, -7.29, -1.5], ["Si", -2.9, -5.91, -3.72], ["Si", -0.69, -5.09, 3.72], ["Si", -1.52, -8.11, 1.5], ["Si", -3.72, -7.29, 2.9], ["Si", -2.91, -5.98, 0.74], ["Si", -0.69, -13.9, -0.69], ["Si", -1.52, -8.1, 5.91], ["Si", -3.71, -16.08, -1.51], ["Si", -2.89, -5.9, 5.09], ["Si", -0.7, -0.68, -0.67], ["Si", -1.55, -3.74, -2.88], ["Si", -3.75, -2.86, -1.53], ["Si", -2.91, -10.3, 5.08], ["Si", -0.69, -9.47, -5.08], ["Si", -1.47, -3.69, 1.59], ["Si", -3.7, -11.67, -5.89], ["Si", -2.89, -1.49, 0.7], ["Si", -0.71, -9.41, -0.74], ["Si", -1.51, -12.51, -2.89], ["Si", -3.72, -11.69, -1.51], ["Si", -2.88, -10.3, -3.7], ["Si", -0.68, -5.1, -5.09], ["Si", -1.51, -8.1, -7.28], ["Si", -3.71, -7.29, -5.91], ["Si", -2.89, -14.71, 0.69], ["Si", -9.47, -9.48, 3.7], ["Si", -10.29, -12.51, 1.51], ["Si", -12.46, -11.7, 2.82], ["Si", -11.61, -10.26, 0.69], ["Si", -9.49, -5.02, -0.75], ["Si", -10.3, -8.11, -2.9], ["Si", -12.5, -7.28, -1.53], ["Si", -11.69, -5.92, -3.72], ["Si", -9.48, -5.1, 3.72], ["Si", -10.33, -8.12, 1.55], ["Si", -12.51, -7.27, 2.88], ["Si", -11.68, -5.91, 0.69], ["Si", -9.48, -13.89, -0.68], ["Si", -10.3, -8.08, 5.92], ["Si", -12.51, -16.07, -1.51], ["Si", -11.69, -5.91, 5.08], ["Si", -9.45, -9.45, 8.14], ["Si", -10.29, -3.77, -2.95], ["Si", -12.57, -2.93, -1.48], ["Si", -11.65, -10.23, 5.04], ["Si", -9.49, -9.41, -5.14], ["Si", -10.3, -3.71, 1.51], ["Si", -12.5, -11.67, -5.9], ["Si", -11.69, -1.51, 0.71], ["Si", -9.47, -9.49, -0.69], ["Si", -10.32, -12.54, -2.87], ["Si", -12.46, -11.7, -1.58], ["Si", -11.69, -10.3, -3.72], ["Si", -9.47, -13.89, 3.7], ["Si", -10.31, -8.09, -7.29], ["Si", -12.51, -7.28, -5.91], ["Si", -11.68, -14.72, 0.69], ["Co", -8.15, -12.55, 0.64], ["Co", -7.24, -9.43, 2.84], ["Co", -5.05, -10.35, 1.56], ["Co", -5.96, -11.64, 3.76], ["Co", -8.15, -8.17, -3.77], ["Co", -7.24, -5.05, -1.56], ["Co", -5.04, -5.95, -2.83], ["Co", -5.96, -7.24, -0.63], ["Co", -8.16, -8.15, 0.64], ["Co", -7.24, -5.04, 2.85], ["Co", -5.04, -5.95, 1.57], ["Co", -5.95, -7.24, 3.76], ["Co", -8.16, -8.16, 5.05], ["Co", -7.23, -13.83, -1.56], ["Co", -5.04, -14.75, -2.83], ["Co", -5.95, -16.03, -0.64], ["Co", -8.15, -12.55, 5.04], ["Co", -7.24, -9.43, 7.24], ["Co", -5.05, -10.34, 5.95], ["Co", -5.95, -2.84, -0.64], ["Co", -8.15, -3.76, 0.62], ["Co", -7.23, -9.44, -5.95], ["Co", -5.03, -10.35, -7.23], ["Co", -5.95, -11.63, -5.03], ["Co", -8.15, -12.55, -3.76], ["Co", -7.24, -9.45, -1.55], ["Co", -5.02, -10.35, -2.83], ["Co", -5.95, -11.64, -0.63], ["Co", -8.14, -16.93, 0.66], ["Co", -7.23, -13.83, 2.84], ["Co", -5.04, -14.75, 1.56], ["Co", -5.95, -7.24, -5.04], ["Co", -3.75, -12.55, 0.65], ["Co", -2.85, -9.44, 2.84], ["Co", -0.64, -10.36, 1.56], ["Co", -1.56, -11.64, 3.76], ["Co", -3.75, -8.15, -3.75], ["Co", -2.86, -5.05, -1.54], ["Co", -0.64, -5.95, -2.85], ["Co", -1.57, -7.22, -0.65], ["Co", -3.77, -8.16, 0.65], ["Co", -2.84, -5.03, 2.84], ["Co", -0.65, -5.95, 1.55], ["Co", -1.57, -7.22, 3.75], ["Co", -3.76, -8.15, 5.04], ["Co", -2.83, -13.83, -1.55], ["Co", -0.64, -5.96, 5.95], ["Co", -1.56, -16.04, -0.64], ["Co", -3.76, -3.75, -3.75], ["Co", -2.84, -9.44, 7.24], ["Co", -0.64, -10.36, 5.96], ["Co", -1.57, -2.85, -0.64], ["Co", -3.76, -3.75, 0.65], ["Co", -2.84, -9.43, -5.95], ["Co", -0.65, -10.34, -7.23], ["Co", -1.55, -11.63, -5.02], ["Co", -3.75, -12.55, -3.75], ["Co", -2.85, -9.43, -1.55], ["Co", -0.64, -10.35, -2.83], ["Co", -1.56, -11.64, -0.64], ["Co", -3.76, -16.95, 0.64], ["Co", -2.85, -13.84, 2.86], ["Co", -0.64, -14.75, 1.55], ["Co", -1.56, -7.24, -5.04], ["Co", -12.55, -12.56, 0.63], ["Co", -11.66, -9.44, 2.85], ["Co", -9.43, -10.34, 1.56], ["Co", -10.35, -11.63, 3.76], ["Co", -12.55, -8.15, -3.75], ["Co", -11.63, -5.04, -1.57], ["Co", -9.43, -5.97, -2.85], ["Co", -10.35, -7.24, -0.64], ["Co", -12.55, -8.15, 0.64], ["Co", -11.63, -5.03, 2.84], ["Co", -9.43, -5.95, 1.55], ["Co", -10.36, -7.24, 3.75], ["Co", -12.56, -8.14, 5.04], ["Co", -11.64, -13.85, -1.55], ["Co", -9.43, -14.74, -2.84], ["Co", -10.35, -16.04, -0.65], ["Co", -12.55, -12.55, 5.04], ["Co", -11.64, -9.44, 7.25], ["Co", -9.43, -10.34, 5.96], ["Co", -10.36, -2.83, -0.64], ["Co", -12.56, -3.76, 0.65], ["Co", -11.64, -9.43, -5.95], ["Co", -9.43, -1.56, 1.56], ["Co", -10.35, -11.63, -5.04], ["Co", -12.54, -12.55, -3.77], ["Co", -11.63, -9.44, -1.56], ["Co", -9.43, -10.36, -2.84], ["Co", -10.35, -11.64, -0.64], ["Co", -12.55, -16.95, 0.64], ["Co", -11.63, -13.83, 2.84], ["Co", -9.44, -14.75, 1.55], ["Co", -10.36, -7.23, -5.05]]}, "notes_on_the_results": {"doubts": ["This method couldn't resolve the resistivity, so none is given. The perfect crystal should give zero, but on average over the functionals it gives over half as much as these cells, as the fit can take low transitions between a crystal's own bands for scattering."]}, "run_times": ["relaxations with the learned potential PET-MAD, and not DFT, 5 runs (57 to 198 atoms): 30 to 49 s each on 4 vCPUs (AMD EPYC).", "PBEsol test for moments, in VASP, 4 runs (192 to 198 atoms): 1,034 to 1,958 s each on 32 vCPUs (AMD EPYC, Intel Xeon).", "PBEsol relaxation, in VASP, 4 runs (192 to 198 atoms): 500 to 1,229 s each on 32 vCPUs (AMD EPYC, Intel Xeon).", "r²SCAN single point with optical matrix elements, in VASP, 6 runs (192 to 198 atoms): 1,811 to 2,787 s each on 32 vCPUs (AMD EPYC, Intel Xeon).", "PBEsol single point with optical matrix elements, in VASP, 6 runs (192 to 198 atoms): 1,029 to 1,956 s each on 32 vCPUs (AMD EPYC, Intel Xeon).", "LDA single point with optical matrix elements, in VASP, 6 runs (192 to 198 atoms): 865 to 3,262 s each on 32 vCPUs (AMD EPYC, Intel Xeon)."]}